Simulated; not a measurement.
{"series": "A vacancy of O in the middle of the oxide, for monoclinic ZrO₂ between electrodes, by the electrode", "what_changes": "the electrode", "about": "These values are gathered from the members' own records, and the series may have further members that aren't given here. A pair of members is compared in the methods that have both. The methods disagree on it if two put it in opposite orders, each by more than any stated margin, and it's otherwise too close to tell if one is within that margin. Signs are counted likewise. A percentage is null where the mean size is within the margin. Agreement between methods doesn't show that they're right.", "quantities": [{"quantity": "the formation energy at the electrode's Fermi level, with atoms from their elements, in eV", "methods_and_checks": ["Plane-wave PAW DFT, with waves that fade out about a cutoff of 510 eV and end at 561, a shifted 2×2×1 k-mesh and 0.2 eV of Gaussian smearing, extrapolated to none. The meta-GGA r²SCAN relaxed all the atoms, and so did the screened hybrid HSE06 for a defect that was put over 3.5 Å into the oxide. The other values, with the meta-GGA LAK's and the GGA PBEsol's, are single points on r²SCAN's structures. Each functional's last run had a search for lower electronic states, and a free spin unless a note says otherwise. A hybrid gives the oxide the widest gap of these, and is the least suited to the metal. Against 10 measured barriers for electrons, in stacks with stoichiometric interfaces, HSE06 was 1.34 eV off on average (42% of their size), mostly too low. That failed our check, as it did no better between like cases than predicting no change. Against 8 measured barriers for electrons, in stacks with oxidised interfaces, HSE06 was 0.80 eV off on average (25% of their size), mostly too low. That failed our check, as it did no better between like cases than predicting no change. A defect's shift of the barrier had the measured sign in 9 of 9 cases in HSE06, as a median over sites, though 7 of those medians were under 0.1 eV. No formation energy or size of a shift was checked. The members also differ in their sites' own bonding. Each stack has its own density, of 6 to 11 × 10¹³ defects per cm², and no energy is corrected to a lone defect."], "members": [{"member": "TiN(001) with 5.5 more O per nm², on the oxide's (010) face, 9.4 Å from the electrode's outer plane at interface 2, in the monoclinic ZrO₂, where O224 had three Zr", "note": "Its charge state is +2 in HSE06 and r²SCAN and +1 in LAK. In HSE06 charge +1 is only 0.04 eV higher. In LAK charge +2 is only 0.03 eV higher, and may well be the lower for a lone defect. In r²SCAN charge +1 is only 0.07 eV higher. By a continuum model that is good to about a factor of two, with a charge of +2 its periodic copies raise the formation energy by roughly 0.3 eV, against a lone defect's between the same electrodes.", "HSE06": 5.85, "LAK": 5.95, "r²SCAN": 5.93}, {"member": "TiN(001), on the oxide's (010) face, 9.9 Å from the electrode's outer plane at interface 2, in the monoclinic ZrO₂, where O209 had three Zr", "note": "Its charge state is 0 in HSE06, LAK and r²SCAN. The electrode has drawn O outwards, so that the oxide's outer layers are rebuilt and have O vacancies of their own. This stack's scavenging energies on an inner site of N are for the electrode's middle plane. ", "HSE06": 6.28, "LAK": 6.37, "r²SCAN": 6.49}], "agreement": {"margin": 0.05, "all methods": {"on_each_member's_sign": {"agree": 2, "disagree": 0}, "on_each_pair's_order": {"agree": 1, "disagree": 0}}, "LAK against HSE06": {"on_each_member's_sign": {"agree": 2, "disagree": 0}, "on_each_pair's_order": {"agree": 1, "disagree": 0}, "mean_difference": 0.095, "mean_absolute_difference_as_percent_of_the_mean_size": 1.6, "mean_absolute_difference_in_changes_between_members_as_percent_of_their_mean_size": 2.3}, "r²SCAN against HSE06": {"on_each_member's_sign": {"agree": 2, "disagree": 0}, "on_each_pair's_order": {"agree": 1, "disagree": 0}, "mean_difference": 0.145, "mean_absolute_difference_as_percent_of_the_mean_size": 2.4, "mean_absolute_difference_in_changes_between_members_as_percent_of_their_mean_size": 30.2}}}, {"quantity": "the energy of moving that O atom to a place in a vacancy of N that the electrode already has, in eV", "methods_and_checks": ["Plane-wave PAW DFT, with waves that fade out about a cutoff of 510 eV and end at 561, a shifted 2×2×1 k-mesh and 0.2 eV of Gaussian smearing, extrapolated to none. The meta-GGA r²SCAN relaxed all the atoms, and so did the screened hybrid HSE06 for a defect that was put over 3.5 Å into the oxide. The other values, with the meta-GGA LAK's and the GGA PBEsol's, are single points on r²SCAN's structures. Each functional's last run had a search for lower electronic states, and a free spin unless a note says otherwise. A hybrid gives the oxide the widest gap of these, and is the least suited to the metal. Against 10 measured barriers for electrons, in stacks with stoichiometric interfaces, HSE06 was 1.34 eV off on average (42% of their size), mostly too low. That failed our check, as it did no better between like cases than predicting no change. Against 8 measured barriers for electrons, in stacks with oxidised interfaces, HSE06 was 0.80 eV off on average (25% of their size), mostly too low. That failed our check, as it did no better between like cases than predicting no change. A defect's shift of the barrier had the measured sign in 9 of 9 cases in HSE06, as a median over sites, though 7 of those medians were under 0.1 eV. No formation energy or size of a shift was checked. The members also differ in their sites' own bonding. Each stack has its own density, of 6 to 11 × 10¹³ defects per cm², and no energy is corrected to a lone defect."], "members": [{"member": "TiN(001) with 5.5 more O per nm², on the oxide's (010) face, 9.4 Å from the electrode's outer plane at interface 2, in the monoclinic ZrO₂, where O224 had three Zr", "note": "Its charge state is +2 in HSE06 and r²SCAN and +1 in LAK. In HSE06 charge +1 is only 0.04 eV higher. In LAK charge +2 is only 0.03 eV higher, and may well be the lower for a lone defect. In r²SCAN charge +1 is only 0.07 eV higher. By a continuum model that is good to about a factor of two, with a charge of +2 its periodic copies raise the formation energy by roughly 0.3 eV, against a lone defect's between the same electrodes.", "HSE06": 1.4, "LAK": 1.23, "r²SCAN": 1.07}, {"member": "TiN(001), on the oxide's (010) face, 9.9 Å from the electrode's outer plane at interface 2, in the monoclinic ZrO₂, where O209 had three Zr", "note": "Its charge state is 0 in HSE06, LAK and r²SCAN. The electrode has drawn O outwards, so that the oxide's outer layers are rebuilt and have O vacancies of their own. This stack's scavenging energies on an inner site of N are for the electrode's middle plane. ", "HSE06": 2.3, "LAK": 1.9, "r²SCAN": 1.92}], "agreement": {"margin": 0.05, "all methods": {"on_each_member's_sign": {"agree": 2, "disagree": 0}, "on_each_pair's_order": {"agree": 1, "disagree": 0}}, "LAK against HSE06": {"on_each_member's_sign": {"agree": 2, "disagree": 0}, "on_each_pair's_order": {"agree": 1, "disagree": 0}, "mean_difference": -0.285, "mean_absolute_difference_as_percent_of_the_mean_size": 15.4, "mean_absolute_difference_in_changes_between_members_as_percent_of_their_mean_size": 25.6}, "r²SCAN against HSE06": {"on_each_member's_sign": {"agree": 2, "disagree": 0}, "on_each_pair's_order": {"agree": 1, "disagree": 0}, "mean_difference": -0.355, "mean_absolute_difference_as_percent_of_the_mean_size": 19.2, "mean_absolute_difference_in_changes_between_members_as_percent_of_their_mean_size": 5.6}}}]}